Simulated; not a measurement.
{"formula": "LiIn2GaI4", "space_group": "P2/m", "property": "electric field gradients and quadrupole couplings", "method": {"name": "r²SCAN+rVV10", "program": "dft", "known_error": "In our tests on 74 crystals, 83 quadrupole couplings of various elements lay typically 10% from the measured ones, and within 25% four times in five, though small ones can be far off."}, "notes": ["The gradients are for atoms at rest. Vzz is the tensor's principal value of largest size. A coupling is the size of eQVzz/h, for the isotope's tabulated quadrupole moment Q (Stone, IAEA, INDC(NDS)-0833, 2021). A site's number counts its element's sites in the structure's order.", "Spin–orbit coupling is left out, which can move the gradients at and beside In and I. In our tests it moved some heavy elements' by next to nothing, and Bi's in Bi₂Se₃ by over half."], "caution": "Some of these results are doubtful; see the notes after them.", "structure": {"cell": {"a": 7.95, "b": 4.548, "c": 8.277, "beta": 108.28}, "sites": [["Li", "1a", 0, 0, 0], ["In", "1f", 0, 0.5, 0.5], ["In", "1g", 0.5, 0, 0.5], ["Ga", "1e", 0.5, 0.5, 0], ["I", "2m", 0.2463, 0, 0.7765], ["I", "2n", 0.2272, 0.5, 0.2162]], "relaxed_in": "r²SCAN+rVV10", "starting_structure": "a calculated one from the Alexandria database"}, "values": {"sites": {"Li": {"Vzz_1e21_V_per_m2": 0.008, "asymmetry": 0.49, "isotope": "7Li", "quadrupole_coupling_size_MHz": 0.0078, "highest_NQR_line_MHz": 0.004}, "In1": {"Vzz_1e21_V_per_m2": -1.68, "asymmetry": 0.23, "isotope": "115In", "quadrupole_coupling_size_MHz": 31.4, "highest_NQR_line_MHz": 5.21}, "In2": {"Vzz_1e21_V_per_m2": -1.24, "asymmetry": 0.3, "isotope": "115In", "quadrupole_coupling_size_MHz": 23.2, "highest_NQR_line_MHz": 3.83}, "Ga": {"Vzz_1e21_V_per_m2": 0.44, "asymmetry": 0.8, "isotope": "69Ga", "quadrupole_coupling_size_MHz": 1.8, "highest_NQR_line_MHz": 0.992}, "I1": {"Vzz_1e21_V_per_m2": -2.82, "asymmetry": 0.88, "Vzz_axis": "towards a neighbouring Li", "isotope": "127I", "quadrupole_coupling_size_MHz": 46.8, "highest_NQR_line_MHz": 12.6}, "I2": {"Vzz_1e21_V_per_m2": 3.02, "asymmetry": 0.86, "Vzz_axis": "towards a neighbouring In", "isotope": "127I", "quadrupole_coupling_size_MHz": 50.2, "highest_NQR_line_MHz": 13.6}}}, "ground_state": {"method": "r²SCAN+rVV10", "program": "dft", "energy_above_hull_meV_per_atom": 87, "magnetic_order": "none"}, "notes_on_the_results": {"notes": ["By Löwdin's projections, I1's p orbital along the axis of Vzz holds 1.80 electrons, and the two across it 1.71 each on average; I2's p orbital along the axis of Vzz holds 1.72 electrons, and the two across it 1.81 each on average. These counts move charge from anions to cations, so they compare only between sites with like neighbours, and to about 0.03 electron. In our tests an imbalance of under 0.2 electron followed the gradient poorly.", "Where the asymmetry is near 1, Vzz's sign and axis say little.", "The remaining notes are on the crystal's structure and ground state.", "At its size, the gap in r²SCAN+rVV10 is typically 20 to 40% too narrow, by our tests, and can be under half the real one."]}, "run_times": {"this_property": ["r²SCAN+rVV10 single point with electric field gradients (8 atoms, 140 k-points): 13 s on 4 vCPUs (AMD EPYC).", "r²SCAN+rVV10 single point (8 atoms, 140 k-points): 18 s on 4 vCPUs (AMD EPYC).", "Together these used 2.1 vCPU-minutes."]}}